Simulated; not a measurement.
{"material": "amorphous Y₀.₈B₀.₂O₁.₀₉N₀.₂₇ on GaN", "family": "amorphous insulators on GaN and silicon carbide", "design": {"channel": "GaN", "host": "Y", "guest": "B", "share": 0.2, "nitrogen": 0.2}, "what": "one cell of amorphous Y₀.₈B₀.₂O₁.₀₉N₀.₂₇", "formula": "Y35B9N12O48", "method": "Quenched from the melt with the learned potential PET-MAD, which also gave the vibrations, and relaxed with its cell in r²SCAN (our DFT code). The gap with vibrations is from one snapshot, so its difference from the gap at rest is noisy. A gap is at Γ. It passes over one filled level for every 20 anions, and up to as many empty ones that are spread over fewer than ten atoms. The optical permittivity is from r²SCAN in VASP.", "check_against_measurements": {"summary": "Barriers for holes were compared with 18 photoemission values from three groups, mostly of simple oxides on GaN. A change of insulator within one group's values was 0.63 eV off, against 1.03 eV for predicting no change, but among the metal oxides alone it was hardly better than predicting no change. Barriers for electrons failed the same check (1.6 eV off, no better than no change), and oxynitrides, the interface's own dipole and the other properties are unchecked.", "properties": {"barrier for holes": {"bar": "missed, with an error in a change of 0.63 eV, where 0.5 was allowed and predicting no change gives 1.03", "least_change_taken_as_resolved": "0.65 eV"}}, "failed": {"barrier for electrons": "an error in a change of 1.63 eV, against a bar of 0.50 and 1.60 for predicting no change"}}, "known_limit": "Against 12 measured cases on GaN and SiC, ten of this method's conduction edges were within about 0.8 eV, as often high as low. MgO's was about 3 eV too low, and that of an oxide of Al and Ti 1.5 eV too high. So a change in the barrier for electrons between insulators was no better than predicting none.", "caveats": ["By our own rule, a cell is partly crystallised if its cations' strongest Bragg peak is over half a perfect crystal's. Glassy ones have 0.15 to 0.4 of it, and some lie between.", "The hybrid's gaps of these glasses can miss those of real films by about 2 eV either way. Silica's is 9.9 eV against a measured 8.9 (Afanas'ev and Stesmans, 2000), and MgO's barriers on GaN are 2.3 eV for holes and 0.1 for electrons, against a measured 1.2 and 2.8 (Supardan and colleagues, 2019)."], "quench_ps": 14.1, "partly_crystallised": false, "density_g_cm3": 4.743, "optical_permittivity_zz": 3.994, "gap_ev": {"r2scan": 3.537, "hse06": 4.389, "dielectric_dependent_pbe0": 5.121, "dielectric_dependent_pbe0_with_vibrations": 4.477}, "cations": {"B": {"anions_around": 2.778, "median_bond_angstrom": 1.409}, "Y": {"anions_around": 6.229, "median_bond_angstrom": 2.317}}, "largest_force_left_ev_angstrom": 0.061, "structure_from_learned_potential": {"lattice_angstrom": [[11.331, 0.0, 0.0], [0.0, 11.331, 0.0], [0.0, 0.0, 11.331]], "sites_fractional": [["B", 0.6203, 0.4788, 0.5413], ["O", 0.8012, 0.2685, 0.1025], ["O", 0.0101, 0.3503, 0.3379], ["B", 0.2107, 0.3661, 0.687], ["Y", 0.7857, 0.7394, 0.6107], ["N", 0.7197, 0.3179, 0.3669], ["O", 0.4191, 0.7129, 0.4965], ["Y", 0.248, 0.7444, 0.4084], ["O", 0.4139, 0.9973, 0.2925], ["O", 0.095, 0.8558, 0.9832], ["O", 0.0379, 0.5889, 0.0352], ["Y", 0.7554, 0.0834, 0.0761], ["O", 0.0438, 0.0991, 0.3928], ["N", 0.9858, 0.7439, 0.5288], ["Y", 0.7426, 0.9395, 0.353], ["B", 0.9603, 0.7321, 0.4048], ["Y", 0.2612, 0.7858, 0.8894], ["O", 0.4967, 0.4729, 0.5022], ["B", 0.2693, 0.0289, 0.5853], ["Y", 0.4747, 0.2784, 0.6324], ["O", 0.9112, 0.8283, 0.3438], ["B", 0.2756, 0.8314, 0.1839], ["Y", 0.3748, 0.5782, 0.6369], ["O", 0.3386, 0.6336, 0.9703], ["N", 0.1608, 0.0961, 0.6077], ["O", 0.6821, 0.6793, 0.783], ["O", 0.3622, 0.7483, 0.2309], ["Y", 0.8556, 0.4718, 0.3907], ["O", 0.5786, 0.7479, 0.0135], ["O", 0.7983, 0.6017, 0.9419], ["O", 0.836, 0.8226, 0.0455], ["O", 0.9823, 0.6277, 0.3442], ["Y", 0.4816, 0.3262, 0.9401], ["Y", 0.9894, 0.8996, 0.1532], ["O", 0.3347, 0.414, 0.0147], ["Y", 0.4555, 0.051, 0.8574], ["N", 0.6132, 0.1616, 0.5049], ["O", 0.6359, 0.0403, 0.2278], ["Y", 0.0402, 0.9471, 0.5235], ["B", 0.6775, 0.2426, 0.4448], ["O", 0.501, 0.2778, 0.1556], ["B", 0.1082, 0.0742, 0.7214], ["Y", 0.2783, 0.2843, 0.1419], ["Y", 0.8262, 0.3997, 0.6877], ["Y", 0.5181, 0.6133, 0.8811], ["O", 0.5803, 0.4783, 0.0124], ["Y", 0.5088, 0.8971, 0.1512], ["N", 0.7046, 0.5664, 0.5054], ["O", 0.1277, 0.1472, 0.8176], ["Y", 0.8973, 0.4287, 0.0184], ["Y", 0.1849, 0.046, 0.9812], ["Y", 0.6573, 0.3874, 0.1834], ["Y", 0.4604, 0.874, 0.6042], ["O", 0.6527, 0.7975, 0.2573], ["O", 0.326, 0.2357, 0.3432], ["O", 0.1383, 0.4111, 0.7613], ["O", 0.4137, 0.7302, 0.7457], ["N", 0.2653, 0.4862, 0.2465], ["N", 0.0771, 0.3531, 0.078], ["O", 0.1363, 0.6576, 0.805], ["O", 0.2201, 0.5768, 0.5215], ["O", 0.2965, 0.9594, 0.8398], ["N", 0.2773, 0.3367, 0.5979], ["O", 0.8812, 0.2094, 0.6461], ["N", 0.2563, 0.9195, 0.5154], ["O", 0.976, 0.0775, 0.03], ["O", 0.4471, 0.4526, 0.7756], ["Y", 0.6933, 0.8694, 0.892], ["O", 0.3825, 0.0662, 0.6222], ["Y", 0.0368, 0.2468, 0.5184], ["Y", 0.5074, 0.1565, 0.3104], ["Y", 0.234, 0.0422, 0.3305], ["O", 0.821, 0.5082, 0.1902], ["Y", 0.0549, 0.5895, 0.6364], ["Y", 0.5761, 0.676, 0.3945], ["O", 0.353, 0.1705, 0.9769], ["O", 0.5532, 0.2062, 0.7857], ["O", 0.3135, 0.8849, 0.0792], ["O", 0.8621, 0.3374, 0.8594], ["O", 0.8607, 0.8395, 0.7798], ["O", 0.5821, 0.9935, 0.9972], ["O", 0.1703, 0.1208, 0.1669], ["Y", 0.9896, 0.1995, 0.2022], ["Y", 0.315, 0.4157, 0.4134], ["O", 0.8677, 0.0333, 0.2288], ["N", 0.0174, 0.9845, 0.7327], ["Y", 0.4059, 0.5667, 0.1384], ["N", 0.1725, 0.8576, 0.2523], ["Y", 0.7099, 0.0932, 0.6815], ["O", 0.5751, 0.5614, 0.2389], ["Y", 0.9382, 0.1621, 0.8587], ["Y", 0.1819, 0.4959, 0.9389], ["Y", 0.0762, 0.5036, 0.2157], ["B", 0.7852, 0.6183, 0.8212], ["N", 0.8778, 0.5937, 0.7417], ["O", 0.9631, 0.4321, 0.5567], ["O", 0.5884, 0.9452, 0.7395], ["O", 0.6412, 0.8332, 0.5036], ["B", 0.9088, 0.9307, 0.714], ["O", 0.6429, 0.3919, 0.6239], ["O", 0.842, 0.9518, 0.6075], ["Y", 0.9748, 0.7265, 0.9111], ["Y", 0.7222, 0.6714, 0.1214], ["O", 0.7746, 0.0604, 0.8652]]}, "structure_after_r2scan": {"lattice_angstrom": [[11.248, 0.184, -0.056], [0.184, 11.438, 0.152], [-0.056, 0.152, 11.285]], "sites_fractional": [["B", 0.6196, 0.4743, 0.549], ["O", 0.82, 0.274, 0.0959], ["O", 0.051, 0.3615, 0.3519], ["B", 0.2173, 0.3661, 0.6945], ["Y", 0.7804, 0.7352, 0.6174], ["N", 0.7663, 0.3093, 0.3707], ["O", 0.4134, 0.7115, 0.4954], ["Y", 0.2478, 0.7173, 0.3891], ["O", 0.4059, 0.0081, 0.2761], ["O", 0.0965, 0.8578, 0.9781], ["O", 0.0508, 0.588, 0.0211], ["Y", 0.7223, 0.1053, 0.0831], ["O", 0.0323, 0.0944, 0.387], ["N", 0.9712, 0.7333, 0.5323], ["Y", 0.7452, 0.9365, 0.3598], ["B", 0.9561, 0.738, 0.4063], ["Y", 0.2645, 0.7889, 0.8858], ["O", 0.5016, 0.4835, 0.5059], ["B", 0.2621, 0.0299, 0.5772], ["Y", 0.4712, 0.2648, 0.6049], ["O", 0.9273, 0.8469, 0.3508], ["B", 0.2809, 0.8344, 0.1779], ["Y", 0.3736, 0.5716, 0.6354], ["O", 0.343, 0.6399, 0.9851], ["N", 0.1505, 0.0957, 0.6036], ["O", 0.6812, 0.6769, 0.7885], ["O", 0.3759, 0.7566, 0.2301], ["Y", 0.867, 0.4801, 0.3988], ["O", 0.5858, 0.749, 0.0199], ["O", 0.8041, 0.6069, 0.9508], ["O", 0.8441, 0.8172, 0.0472], ["O", 0.9701, 0.6419, 0.3341], ["Y", 0.4852, 0.3296, 0.9398], ["Y", 0.9849, 0.9079, 0.1475], ["O", 0.3516, 0.4169, 0.0492], ["Y", 0.4497, 0.0559, 0.8551], ["N", 0.6195, 0.1648, 0.4841], ["O", 0.6298, 0.0254, 0.2355], ["Y", 0.0399, 0.9369, 0.5204], ["B", 0.6986, 0.2383, 0.4334], ["O", 0.5673, 0.2425, 0.1308], ["B", 0.0991, 0.07, 0.7181], ["Y", 0.2627, 0.273, 0.1327], ["Y", 0.8201, 0.4027, 0.6867], ["Y", 0.5196, 0.617, 0.8905], ["O", 0.5964, 0.4698, 0.0075], ["Y", 0.5122, 0.8921, 0.1549], ["N", 0.7124, 0.5544, 0.5166], ["O", 0.1152, 0.1409, 0.8137], ["Y", 0.9107, 0.4309, 0.0044], ["Y", 0.1816, 0.0418, 0.9795], ["Y", 0.679, 0.3885, 0.1784], ["Y", 0.4502, 0.8681, 0.6047], ["O", 0.6647, 0.7894, 0.2667], ["O", 0.3316, 0.2566, 0.3268], ["O", 0.1456, 0.4105, 0.7702], ["O", 0.413, 0.7271, 0.746], ["N", 0.2502, 0.5438, 0.2763], ["N", 0.0863, 0.3578, 0.0839], ["O", 0.1444, 0.6605, 0.8036], ["O", 0.2109, 0.576, 0.5305], ["O", 0.2949, 0.9628, 0.8317], ["N", 0.2878, 0.3446, 0.606], ["O", 0.8639, 0.2066, 0.6517], ["N", 0.2507, 0.92, 0.5136], ["O", 0.9841, 0.077, 0.0294], ["O", 0.4183, 0.4699, 0.8069], ["Y", 0.6921, 0.8729, 0.8969], ["O", 0.3774, 0.0701, 0.6032], ["Y", 0.0093, 0.2295, 0.5194], ["Y", 0.5053, 0.1564, 0.3002], ["Y", 0.2278, 0.0282, 0.3275], ["O", 0.8436, 0.5028, 0.1884], ["Y", 0.0531, 0.5841, 0.6475], ["Y", 0.5758, 0.668, 0.401], ["O", 0.3461, 0.1785, 0.9751], ["O", 0.5393, 0.2068, 0.7738], ["O", 0.3168, 0.8872, 0.072], ["O", 0.8625, 0.335, 0.8568], ["O", 0.854, 0.8414, 0.7767], ["O", 0.5741, 0.9932, 0.9986], ["O", 0.164, 0.1149, 0.1659], ["Y", 0.9819, 0.1972, 0.1997], ["Y", 0.2345, 0.4059, 0.4132], ["O", 0.8558, 0.0399, 0.2188], ["N", 0.0109, 0.9805, 0.7287], ["Y", 0.4043, 0.5695, 0.1583], ["N", 0.1757, 0.8555, 0.2446], ["Y", 0.7017, 0.0931, 0.6806], ["O", 0.5872, 0.5563, 0.2407], ["Y", 0.9265, 0.1567, 0.8606], ["Y", 0.2089, 0.5028, 0.9348], ["Y", 0.0681, 0.5219, 0.2032], ["B", 0.7865, 0.6174, 0.8298], ["N", 0.8796, 0.5889, 0.7516], ["O", 0.9677, 0.4247, 0.564], ["O", 0.5816, 0.9463, 0.7407], ["O", 0.6349, 0.8247, 0.5065], ["B", 0.9025, 0.93, 0.7074], ["O", 0.6348, 0.3824, 0.6315], ["O", 0.8346, 0.9545, 0.6005], ["Y", 0.9779, 0.7309, 0.909], ["Y", 0.7337, 0.6717, 0.1292], ["O", 0.7616, 0.0627, 0.8696]]}, "run_times": ["r²SCAN and HSE06 on the channel's crystal in our DFT code (4 atoms): 11 s on 16 vCPUs (Intel Xeon).", "melt, quench and vibrations of the glass with PET-MAD, 6 runs (104 atoms): 889 to 1,071 s each on 4 vCPUs (Intel Xeon).", "r²SCAN relaxation of the glass in our DFT code, 6 runs (104 atoms): 426 to 1,480 s each on 16 vCPUs (Intel Xeon).", "levels of the glass in our DFT code, once with HSE06 and twice with dielectric-dependent PBE0, 6 runs (104 atoms): 268 to 472 s each on 16 vCPUs (Intel Xeon).", "melt and quench of the insulator on the channel with PET-MAD, 10 runs (285 atoms): 493 to 1,374 s each on 16 vCPUs (AMD EPYC, Intel Xeon).", "r²SCAN relaxation of the stack in our DFT code, 10 runs (375 atoms): 441 to 1,314 s each on 16 vCPUs (Intel Xeon)."]}